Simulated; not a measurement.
{"title": "F• breaking the Ge–Ge back bond of (*Ge)₂GeCl₂, on Ge(100)-(2×1), with one Cl on each dimer atom (after 1 Cl₂)", "sort": "a radical's attack on a back bond", "process": "chemical etching, by neutral molecules or atoms in a vacuum, with no ions, light or solvent", "equation": "(*Ge)₂GeCl₂ + F(g) → (*Ge)GeCl₂F + *Ge•", "notation": "A star marks an atom that is bound to the rest of the solid, a dot a dangling bond, and (g) one molecule or atom in the gas.", "surface": "Ge(100)-(2×1), with one Cl on each dimer atom. The surface had already been through (*Ge)₂(*GeCl)GeCl + Cl₂(g) → (*Ge)₂GeCl₂ + *GeCl₂. Each earlier step gave the lowest such product that a search found, whatever its barrier.", "molecules": ["F, fluorine atom"], "series": [{"series": "A radical breaks one of a surface atom's bonds (the surface: Ge(100)-(2×1), with one Cl on each dimer atom; the site: 1; the bond: to *Ge (a back bond); the atom's end groups: Cl₂; the atom's bonds to the solid: 2; the atom that the radical attacks: the reacting one; the earlier steps: 1 × Cl₂)", "what_changes": "the etchant", "here": "F"}, {"series": "A radical breaks one of a surface atom's bonds (the etchant: F; the atom's end groups: Cl₂; the atom's bonds to the solid: 2; the atom that the radical attacks: the reacting one; the earlier steps: 1 × Cl₂; the kind of bond: one to the solid)", "what_changes": "the surface and its site", "here": "Ge(100)-(2×1), with one Cl on each dimer atom; site 1; (*Ge)₂GeCl₂; bond to *Ge (a back bond)"}, {"series": "A radical breaks one of a surface atom's bonds (the etchant: F; the surface: Ge(100)-(2×1), with one Cl on each dimer atom; the site: 1; the atom's end groups at first: Cl; the atom that the radical attacks: the reacting one; the kind of bond: one to the solid; the earlier steps' gas: Cl₂)", "what_changes": "the number of earlier steps on that atom", "here": "1, (*Ge)₂GeCl₂, bond to *Ge (a back bond)"}], "method": {"slab": "The slab was cut from the bulk crystal, with 7 atomic layers and an H-capped back. The lowest 2 layers and their H are held. For this record DFT relaxed all but the 32 held atoms of the slab's 82 (Ge₅₆H₁₆Cl₁₀), in a periodic cell of 11.31 by 11.31 Å at 90° (1.28 nm²) that is 27.5 Å high.", "dft": "Plane-wave PAW DFT, with a cutoff of 570 eV (around which the plane waves fade out), a 2×2 mesh of k-points shifted from Γ by 0.5 and 0.5 of a step, Gaussian smearing of 0.01 eV and a dipole correction. Each gas is one molecule in a box, at the same cutoff. Structures were converged on r²SCAN+rVV10's own forces, to 0.03 eV/Å unless a doubt says otherwise, by our optimiser, in which a learned potential only chooses the next point. Each energy is then a single point with a search for lower electronic states, magnetic ones included. The values in HSE06-D3(BJ), rev-vdW-DF2 and RPBE are such single points on r²SCAN+rVV10's structures, and not those methods' own minima or saddles. RPBE has no dispersion term, so can put a state that dispersion binds, as it does a large adsorbed molecule, far too high.", "search": "Paths were searched with the potential PET-MAD (PET-MAD-S 1.6, learned from r²SCAN without spin), with D3(BJ) added. From 2 choices of reacting atoms it relaxed 107 poses with the bonds half made, tried to climb from 14 of them to saddles, and drove the bonds from 10 other starts, and found 7 paths, repeats included. The lowest paths, if any, were then tried in DFT. A lower path, or another reaction altogether, may exist. Any barrier between the gas and the path's start wasn't searched for in DFT. Beside those counts, a second search from 26 new starts, with another learned potential, offered DFT two further paths. Paths that begin after some other reaction were refused. That was so for 6 of the first search's tries, so another reaction may come first. The lowest product was also sought by a second search, from new starts. Products with no other broken bond were also sought from every side of the bond. DFT's best path from those searches began with the radical already bound, with its top at -3.64 eV from the reactants apart in r²SCAN+rVV10. In a further try DFT led the etchant to the bond along 5 open lines, which PET-MAD had helped to choose. On a line, one of the etchant's atoms was held near points 0.2 Å apart while the rest relaxed roughly, and was then let go. Saddles were sought freely from the humps of any line that ended as asked. Of 5 starts, 5 gave the step's new bonds with no other change, and none took the etchant to another atom or bond. The path that is given came from that try.", "zero_point_terms": "They are harmonic, from the vibrations of 9 atoms at and around the reacting bonds, with all the others held.", "warnings": "The optimiser's points go through the program's interface for dynamics, which can warn of a trajectory's energy whenever the search jumps to an unrelated structure. A real change of electronic state at a given structure shows against its single point, and is then listed as a doubt."}, "known_errors": ["For five abstractions of H from silanes and germane by H or Br atoms in the gas, whose measured activation energies are 0.03 to 0.22 eV, r²SCAN+rVV10 and HSE06-D3(BJ) gave no barrier, and CCSD(T) on r²SCAN+rVV10's paths was 67% too low, so all missed our mark. The highest step of one atom's removal didn't predict the measured activation energies of eight whole etches of Si and SiO₂, and missed our mark. Three of those, all by halogens or their atoms, had a stage for which no path to a stable product was found, and the other five were off by 0.8 eV on average (about 80%).", "In a random 44 steps with a whole barrier, a harder search from another seed moved that by a mean 0.04 eV (3%), and lowered no highest saddle by over 0.05 eV, but in two it found only a barrier 0.3 or 0.5 eV (5 or 48%) higher. Of eight with a partial or stray path, it lowered one by 1.05 eV (75% of those barriers' mean). Of 11 with no barrier, it gave a saddle in one. ", "Energies are electronic ones, extrapolated to no smearing, with no zero-point, thermal or entropy terms and no spin–orbit coupling. They hold for this slab and coverage, and the slab's size wasn't varied for this case.", "A surface that earlier steps prepared may not be in its lowest form. "], "doubts": ["Semilocal DFT spreads an unpaired electron too widely, which usually lowers a radical's barriers, and can remove them.", "Some of these results are doubtful; see the notes after them."], "reacting_bonds": {"mechanism_searched": "The radical binds to the reacting Ge atom, and the bond parts. An attack on the bond's other atom is another step.", "site_and_mechanism": "directly", "bonds_to_form": ["Ge49–F83"], "bonds_to_break": ["Ge49–Ge41"]}, "outcome": "No barrier was found along this path. DFT followed it to the reacted state. It starts 0.29 eV below the reactants apart, with the gas's nearest atom 3.4 Å from one of the surface's. The etchant was led in along one line, and was let go 2.2 Å from the atom at which it was aimed. From any point to a later one the energy rose by no more than 0.01 eV. A free etchant may well be drawn to another atom first.", "values": [{"quantity": "barrier from the path's start to its end", "definition": "No saddle was found, in r²SCAN+rVV10. The other methods didn't test that.", "eV": {"r²SCAN+rVV10": 0.0}}, {"quantity": "reaction energy", "definition": "The energy of the path's end less that of the reactants apart. It's negative where the step releases energy. The product is the minimum in which this path ends, and may not be the lowest.", "eV": {"r²SCAN+rVV10": -3.94, "HSE06-D3(BJ)": -3.65, "rev-vdW-DF2": -4.03, "RPBE": -3.7}, "agreement": "The slab's 3 methods with dispersion agree on the sign, and span 0.38 eV, or 10% of r²SCAN+rVV10's value. RPBE, without dispersion, has the same sign as r²SCAN+rVV10.", "zero_point_term_to_add_eV": {"r²SCAN+rVV10": 0.05}}], "notes": ["A separate search over sites and conformers found no product of this equation alone that lies more than 0.05 eV below this path's."], "states": {"about": "All of these are r²SCAN+rVV10's, unless a key names another method. An atom's number is its place in the cell, and a bonded neighbour is any atom within about 1.3 times the sum of the covalent radii, which at a saddle can be a mere contact. Energies count from the surface before the step, with any arriving gas far away. Bader's charges are left out where their basins were doubtful, and on a slab with covalent bonds between like atoms, where their signs can mislead. Löwdin's are on another scale, and are too positive by the electrons that their orbitals miss, as their mean shows. Atoms' moments are Hirshfeld's. A slab's gap and edges are those of the whole thin slab at its k-points, surface states and underside included, so they aren't the material's own. Those points omit Γ, so they can overstate even the slab's gap, and serve only to compare states. The dipole is the whole cell's, and is positive where its positive end is on top.", "in_order": [{"state": "the surface before the step", "is": "a minimum", "lengths_Å": {"Ge49–Ge41": 2.51}, "bonded_neighbours_Å": {"Ge41": "Ge36 2.44, Ge56 2.46, Ge49 2.51, Ge33 2.52", "Ge49": "Cl73 2.14, Cl81 2.22, Ge42 2.41, Ge41 2.51"}, "loewdin_charges_e": {"Ge41": 0.01, "Ge49": 0.54, "mean of all atoms": 0.03}, "gap_eV": {"r²SCAN+rVV10": 1.29, "HSE06-D3(BJ)": 1.71}, "band_edges_from_the_vacuum_eV": {"r²SCAN+rVV10": {"highest_filled": -6.42, "lowest_empty": -5.13}, "HSE06-D3(BJ)": {"highest_filled": -6.68, "lowest_empty": -4.97}}, "dipole_e_Å": -1.14}, {"state": "the arriving gas", "is": "an atom of F", "bonded_neighbours_Å": {"F83": "none"}, "loewdin_charges_e": {"F83": 0.0, "mean of all atoms": 0.0}, "moments_muB": {"molecule": 1.0, "F83": 1.0}}, {"state": "the path's start", "is": "no minimum, but the outer end of the line along which the etchant was led", "energy_eV": -0.29, "lengths_Å": {"Ge49–F83": 4.51, "Ge49–Ge41": 2.52}}, {"state": "the path's end", "is": "a minimum", "energy_eV": -3.94, "lengths_Å": {"Ge49–F83": 1.76, "Ge49–Ge41": 3.8}, "bonded_neighbours_Å": {"Ge41": "Ge36 2.44, Ge56 2.45, Ge33 2.45", "Ge49": "F83 1.76, Cl81 2.13, Cl73 2.18, Ge42 2.49", "F83": "Ge49 1.76"}, "loewdin_charges_e": {"Ge41": 0.03, "Ge49": 0.96, "F83": -0.48, "mean of all atoms": 0.03}, "moments_muB": {"cell": 1.0, "Ge41": 0.44}, "gap_eV": {"r²SCAN+rVV10": 0.63, "HSE06-D3(BJ)": 0.95}, "dipole_e_Å": -1.14}]}, "structures": {"about": "Positions in Å of the reacting groups and the atoms that hold them, with the vacuum along +z. The minima and saddles are r²SCAN+rVV10's. The slab is periodic in its plane, so two bonded atoms may be printed a cell apart.", "the path's start": "Ge33 2.89 5.61 12.79; Ge36 5.71 2.80 12.51; Ge41 4.46 4.15 14.12; Ge42 7.17 7.25 13.88; Ge49 5.94 5.78 15.33; Ge56 3.43 2.25 15.32; Cl73 4.44 6.67 16.56; Cl81 7.59 5.64 16.80; F83 6.19 7.72 19.39", "the path's end": "Ge33 2.83 5.64 12.68; Ge36 5.67 2.83 12.45; Ge41 4.37 4.23 13.97; Ge42 7.15 7.11 14.12; Ge49 5.87 6.87 16.25; Ge56 3.41 2.37 15.23; Cl73 3.91 5.92 16.33; Cl81 6.55 6.63 18.25; F83 5.48 8.58 16.19"}, "notes_on_the_results": {"doubts": ["The layer is crowded, with a Cl of the reacting atom 2.97 Å from another atom's, and the energies include that strain or its relief.", "A lower electronic state turned up at the path's end, and was relaxed there. The path itself was followed in a higher one."]}, "run_times": ["search for the lowest product with the learned potential PET-MAD and D3(BJ), 2 runs (82 to 83 atoms): 143 to 235 s each on 16 vCPUs (AMD EPYC, Intel Xeon).", "r²SCAN+rVV10 relaxation, with the learned potential PET-MAD choosing the steps, 12 runs (80 to 83 atoms): 46 to 5,357 s each on 16 vCPUs (AMD EPYC, AMD EPYC 9755, Intel Xeon, Intel Xeon 6975P-C, Intel Xeon Platinum 8488C).", "r²SCAN+rVV10 single point, with a search for lower electronic states, 17 runs (80 to 83 atoms): 87 to 1,846 s each on 16 vCPUs (AMD EPYC, AMD EPYC 9755, Intel Xeon, Intel Xeon 6975P-C).", "r²SCAN+rVV10 relaxation of a molecule in the DFT code, with the learned potential PET-MAD choosing the steps, 2 runs (1 to 2 atoms): 10 to 19 s each on 8 vCPUs (AMD EPYC).", "r²SCAN+rVV10 single point of a molecule in the DFT code, with a search for lower electronic states, 2 runs (1 to 2 atoms): 13 to 22 s each on 8 vCPUs (AMD EPYC).", "relaxations with the learned potential PET-MAD and D3(BJ) (82 atoms): 156 s on 8 vCPUs (AMD EPYC).", "search for the step's paths with the learned potential PET-MAD and D3(BJ) (83 atoms): 1,237 s on 16 vCPUs (Intel Xeon).", "starts for a second search with the learned potential PET-MAD and D3(BJ) (83 atoms): 117 s on 8 vCPUs (Intel Xeon).", "searches for saddles and their ends with a learned potential, and not DFT (83 atoms): 79 s on one shared H100.", "single points on a second search's paths with the learned potential PET-MAD and D3(BJ) (83 atoms): 54 s on 4 vCPUs (Intel Xeon).", "r²SCAN+rVV10 search for saddles and their ends in the DFT code, with the learned potential PET-MAD choosing the steps (83 atoms): 44,125 s on 16 vCPUs (AMD EPYC).", "first guesses at the step's saddles with the learned potential PET-MAD and D3(BJ) (83 atoms): 119 s on 16 vCPUs (Intel Xeon).", "relaxations with a learned potential, and not DFT (83 atoms): 23 s on one shared H100.", "checks of the proposed structures with the learned potential PET-MAD and D3(BJ) (83 atoms): 16 s on 8 vCPUs (Intel Xeon).", "rev-vdW-DF2 single point of a molecule in the DFT code, with a search for lower electronic states (1 atoms): 17 s on 8 vCPUs (AMD EPYC).", "RPBE single point of a molecule in the DFT code, with a search for lower electronic states (1 atoms): 8 s on 8 vCPUs (AMD EPYC).", "HSE06-D3(BJ) single point of a molecule in the DFT code, with a search for lower electronic states (1 atoms): 10 s on 8 vCPUs (AMD EPYC).", "rev-vdW-DF2 single point, with a search for lower electronic states, 2 runs (82 to 83 atoms): 227 to 266 s each on 16 vCPUs (Intel Xeon 6975P-C).", "RPBE single point, with a search for lower electronic states, 2 runs (82 to 83 atoms): 163 to 531 s each on 16 vCPUs (AMD EPYC 9755, Intel Xeon Platinum 8259CL).", "HSE06-D3(BJ) single point, with a search for lower electronic states, 2 runs (82 to 83 atoms): 25 to 26 s each on one H100.", "rev-vdW-DF2 single points on 3 structures in the DFT code, with a search for lower electronic states (83 atoms): 971 s on 16 vCPUs (AMD EPYC 9755).", "RPBE single points on 3 structures in the DFT code, with a search for lower electronic states (83 atoms): 728 s on 16 vCPUs (AMD EPYC 9755).", "HSE06-D3(BJ) single points on 3 structures in the DFT code, with a search for lower electronic states (83 atoms): 78 s on one H100.", "r²SCAN+rVV10 force constants by finite differences in the DFT code, 5 runs (82 to 83 atoms): 1,455 to 4,037 s each on 16 vCPUs (AMD EPYC 9755, Intel Xeon 6975P-C).", "r²SCAN+rVV10 force constants by finite differences in the DFT code (1 atoms): 24 s on 8 vCPUs (AMD EPYC).", "search for open lines to the bond with the learned potential PET-MAD and D3(BJ) (83 atoms): 503 s on 16 vCPUs (Intel Xeon).", "r²SCAN+rVV10 search for a direct attack in the DFT code, with the learned potential PET-MAD choosing the steps, 5 runs (83 atoms): 5,334 to 12,522 s each on 16 vCPUs (Intel Xeon 6975P-C, Intel Xeon Platinum 8488C).", "search for an intact product with the learned potential PET-MAD and D3(BJ) (83 atoms): 380 s on 16 vCPUs (AMD EPYC)."]}